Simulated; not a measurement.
{"formula": "FeGaF6", "space_group": "R-3", "property": "band gap", "method": {"name": "HSE06, without phonons or spin–orbit coupling", "program": "dft", "known_error": "In our tests on 44 magnetic insulators of 3d metals, HSE06 missed the measured gap, mostly an edge of absorption, by 0.7 eV on average, and was usually too wide."}, "notes": ["Whether the gap is direct is judged in the zone of the magnetic cell, which is twice as large as the crystal's primitive cell and folds its bands.", "Excitations within a partly filled d shell can absorb light far below this gap.", "The remaining notes are on the crystal's structure and ground state.", "r²SCAN+U can choose the wrong magnetic order, or give one to a crystal that really has none."], "values": {"band_gap_eV": 5.24, "gap_type": "indirect", "least_direct_gap_eV": 5.28, "sizes_of_the_largest_moments_within_atomic_spheres_μB": {"Fe": 4.15}}, "structure": {"cell": {"a": 5.016, "c": 13.287}, "sites": [["Fe", "3a", 0, 0, 0], ["Ga", "3b", 0, 0, 0.5], ["F", "18f", 0.005, 0.3865, 0.2489]], "relaxed_in": "r²SCAN+U (U = 2.5 eV on Fe)", "starting_structure": "a calculated one from the Alexandria database"}, "ground_state": {"method": "r²SCAN+U", "program": "dft", "energy_above_hull_meV_per_atom": 7, "band_gap_eV": 3.93, "magnetic_order": "antiferromagnetic"}, "run_times": {"this_property": ["HSE06 single point with band energies (16 atoms, 24 k-points, bands at 4 k-points, spin-polarised): 36 s on 16 vCPUs (AMD EPYC)."]}}